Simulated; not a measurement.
{"formula": "La3Pd2Ge7", "space_group": "P2/m", "property": "relaxed structure and formation energy", "method": {"name": "r²SCAN", "program": "dft", "known_error": "On alloys and other crystals with few anions or none in our tests, it missed measured formation enthalpies by 0.05 eV per atom and volumes by 1.5% on average. Its competing phases and elements may have used any of our builds. Put on one zero, their energies agreed within 0.13 meV per atom in nine of ten, but about one magnetic run in fifty ended in another state."}, "notes": ["A learned potential took the relaxation's first steps, and DFT finished it. No distortion of lower symmetry was looked for, except any that an order of spins or orbitals brings, so the crystal may be unstable against one.", "The hull is built from a list of measured and predicted phases of these elements, in the same method. Most of those were relaxed by a learned potential and then loosely by DFT, which in a few left the potential's cell as it was.", "In our tests the cohesive energies of 22 transition metals missed by 0.4 eV per atom on average, and a compound carries its elements' errors in proportion.", "The states at the Fermi level are averaged over about 0.1 eV.", "A label such as La1 counts that element's sites, in the structure's order.", "The formation energy is relative to double hcp La, fcc Pd (ferromagnetic in r²SCAN, unlike the real metal; the moments lower that metal by about 10 meV per Pd atom) and diamond Ge.", "Our list of phases has no other structure of this formula, so none was compared."], "values": {"formation_energy_eV_per_atom": -0.726, "energy_above_hull_meV_per_atom": 59, "cohesive_energy_eV_per_atom": 4.66, "band_gap_eV": 0.0, "states_at_fermi_level_per_eV_per_atom": 0.34, "unenhanced_sommerfeld_coefficient_mJ_per_K2_per_mol_of_atoms": 0.8, "density_g_per_cm3": 7.35, "volume_Å3_per_atom": 21.42, "magnetic_order": "none", "dimensions_of_bonding": 3, "is_polar": false, "nearest_neighbours_Å": {"Pd–Ge": 2.48, "Ge–Ge": 2.59, "La–Ge": 3.12}, "neighbours": {"La1": "12 Ge at 3.12 to 3.18 Å and 2 Pd at 3.45 Å", "La2": "10 Ge at 3.24 to 3.55 Å and 4 Pd (2 at 3.34 and 2 at 3.48 Å)", "Pd": "5 Ge at 2.48 to 2.53 Å and 5 La (2 at 3.34, 1 at 3.45 and 2 at 3.48 Å)", "Ge1": "2 Ge at 2.94 Å and 4 La at 3.12 Å", "Ge2": "1 Pd at 2.49 Å, 2 Ge at 2.59 and 2.60 Å and 6 La (4 at 3.30 and 2 at 3.31 Å)", "Ge3": "2 Pd at 2.48 and 2.53 Å (124° apart), 6 Ge (2 at 2.90, 2 at 3.16 and 2 at 3.34 Å) and 4 La (1 at 3.15, 1 at 3.18 and 2 at 3.38 Å)", "Ge4": "2 Pd at 2.52 Å (121° apart), 3 Ge (2 at 2.90 and 1 at 2.94 Å) and 4 La (2 at 3.17, 1 at 3.24 and 1 at 3.55 Å) [3 more Ge at 3.34 to 3.40 Å]"}, "lowest_mixture_of_other_formulas": [{"formula": "La2PdGe6", "space_group": "Cmce", "share_of_atoms": 0.5, "formation_energy_eV_per_atom": -0.655, "structure_is_by_analogy": true}, {"formula": "LaPdGe2", "space_group": "Cmcm", "share_of_atoms": 0.333, "formation_energy_eV_per_atom": -0.885, "structure_is_by_analogy": true}, {"formula": "La2PdGe3", "space_group": "Fmmm", "share_of_atoms": 0.167, "formation_energy_eV_per_atom": -0.979, "structure_is_from": "Alexandria"}], "energy_above_that_mixture_meV_per_atom": 59}, "structure": {"cell": {"a": 4.415, "b": 4.395, "c": 13.401, "beta": 98.7}, "sites": [["La", "1a", 0, 0, 0], ["La", "2n", 0.3093, 0.5, 0.6348], ["Pd", "2m", 0.1184, 0, 0.2607], ["Ge", "1e", 0.5, 0.5, 0], ["Ge", "2m", 0.2267, 0, 0.4487], ["Ge", "2m", 0.4159, 0, 0.8286], ["Ge", "2n", 0.154, 0.5, 0.171]], "relaxed_in": "r²SCAN", "before_relaxation": {"source": "a calculated one from the Alexandria database", "space_group": "P2/m", "cell": {"a": 4.419, "b": 4.417, "c": 13.467, "beta": 99.05}, "sites": [["La", "1a", 0, 0, 0], ["La", "2n", 0.3131, 0.5, 0.6339], ["Pd", "2m", 0.1234, 0, 0.261], ["Ge", "1e", 0.5, 0.5, 0], ["Ge", "2m", 0.2248, 0, 0.4489], ["Ge", "2m", 0.4163, 0, 0.83], ["Ge", "2n", 0.1214, 0.5, 0.1699]]}}, "notes_on_the_results": {"notes": ["The relaxed crystal is itself among the listed phases, one from Alexandria.", "No lower state came from starting with parallel spins."]}, "run_times": {"relaxation_and_ground_state": ["The learned potential PET-MAD, first guess at the structure, which DFT may not use (12 atoms): 13 s on 4 vCPUs (Intel Xeon).", "r²SCAN single point, 2 runs (12 atoms): 16 s (120 k-points, light settings) and 18 s (40 k-points, spin-polarised) on 4 vCPUs (AMD EPYC).", "r²SCAN single point, 3 runs (12 atoms): from 10 s (120 k-points, spin-polarised, light settings) to 22 s (360 k-points) on 16 vCPUs (AMD EPYC), summing to 44 s.", "r²SCAN relaxation (12 atoms, 168 k-points, 6 steps): 24 s on 16 vCPUs (AMD EPYC).", "r²SCAN single point with band energies (12 atoms, 168 k-points, bands at 261 k-points): 23 s on 16 vCPUs (AMD EPYC).", "Together these used 27 vCPU-minutes."]}}